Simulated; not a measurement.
{"material": "AlN with Gd on 33.3% of the cation sites, as a (0001) film at -1% biaxial strain", "series": ["AlN with 16 X on cation sites, in a cell of 48 formula units, as a film at -1% strain: the element X changes", "AlN with n Gd on cation sites, in a cell of 48 formula units, as a film at -1% strain: the number n changes", "AlN with 16 Gd on cation sites, in a cell of 48 formula units, as a film: the strain changes"], "method": "Plane-wave PAW DFT in our DFT code, with static nuclei, in a neutral periodic cell of 48 formula units, Al32Gd16N48. Structures were searched with the learned potential PET-MAD, which also proposed the steps, and relaxed on r²SCAN+rVV10's forces at the k-point (¼, ¼, ¼). Values in r²SCAN, PBEsol and LDA are each relaxed again in that functional, on its own lattice, and HSE06's are single points on the r²SCAN+rVV10 structures. Energies, gaps and charges are taken on four k-points that include Γ, after a search for lower electronic states, which also tries spin in the main method, and in the others if the gap is narrow. A gap is between the last filled and the first empty level there, a defect's included. The smooth cutoff is centred at 570 eV, or 510 eV in HSE06. The film is a bulk cell with no surfaces, whose plane is held at this strain from the same composition's stress-free wurtzite phase (positive is tensile). Its height is free. The cations are in one fixed quasi-random arrangement. The 4f shell of Gd is held in the core. Coordinations are Hoppe's effective ones, with their weighted bond lengths. The layered structure is the wurtzite's own cell, relaxed with each column's mean buckling held at zero, so it needn't be a minimum. Two cells' levels are lined up by the mean electrostatic potential at their N atoms. There is no vibrational, surface or interface energy.", "known_errors": ["The checks against measurements give mean differences, for r²SCAN+rVV10 unless another method is named. Our marks were set beforehand. A value's is in brackets, and changes between compositions or stresses have to be within 50% of their size, with 80% going the right way.", "The lattice constant a, against AlScN and GaScN films: 0.8% off on 13 values (mark 1%); the changes are 31% off; 9 of 9 go the right way. This met our marks.", "The ratio c/a, against AlScN, AlBN, GaScN and ZnMgO films: 0.9% off on 20 values (mark 1.5%); the changes are 33% off; 12 of 12 go the right way. This met our marks.", "The HSE06 gap, against AlScN, AlBN, AlYN and ZnMgO films: 12% off on 13 values (mark 10%); the changes are 39% off; 7 of 8 go the right way. This missed our marks.", "The dopant's share past which rock salt is lower than wurtzite, against where it first appears in films: 33% off on 4 values (mark 25%). This missed our marks. It's 49% against 35 to 40% in AlScN, 37% against 58% in ZnMgO, and 19% against 30% in AlCrN.", "Other dopants weren't checked, nor the effects of vacancies or strain.", "VASP's r²SCAN+rVV10 differs by 1% on 7 energies (of 339 meV per formula unit on average).", "In undoped crystals, on 33 energies (of 350 meV per formula unit on average), the differences from the RPA are 3% for r²SCAN+rVV10, 5% for r²SCAN, 9% for PBEsol, 6% for LDA and 4% for HSE06.", "A doped cell's stress-free phases are searched twice, the second time harder. So a lower form may remain.", "Another quasi-random arrangement of the dopants changed 36 energies between phases by 5% on average, and 27 meV per formula unit at most."], "energy_over_the_wurtzite_phase_meV_per_formula_unit": {"layered hexagonal (held flat)": {"r²SCAN+rVV10": 425.5, "r²SCAN": 416.3, "PBEsol": 394.8, "LDA": 411.5, "HSE06": 416.3, "methods_agree_on_the_sign": "yes"}}, "lowest_of_these": {"r²SCAN+rVV10": "wurtzite", "r²SCAN": "wurtzite", "PBEsol": "wurtzite", "LDA": "wurtzite", "HSE06": "wurtzite"}, "changes": {"from": "AlN with Gd on 33.3% of the cation sites, as a (0001) film at 0% biaxial strain", "the layered hexagonal (held flat) phase's energy over the wurtzite phase's, in meV per formula unit": {"r²SCAN+rVV10": 49.6, "r²SCAN": 46.2, "PBEsol": 52.1, "LDA": 55.3, "HSE06": 46.4, "methods_agree_on_the_sign": "yes"}, "the wurtzite phase's gap, in eV": {"r²SCAN+rVV10": 0.06, "r²SCAN": 0.06, "PBEsol": 0.02, "LDA": 0.08, "HSE06": 0.04, "methods_agree_on_the_sign": "too close to tell"}, "the wurtzite phase's last filled and first empty levels, in eV": {"HSE06": [-0.01, 0.03]}}, "phases": {"wurtzite": {"search": "PET-MAD relaxed 17 starts, of which 17 kept this phase, and r²SCAN+rVV10 refined 1.", "r²SCAN+rVV10": {"a_A": 3.316, "c_A": 5.289, "c_over_a": 1.595, "mean_u": 0.3849, "least_and_most_buckling_of_a_column_A": [0.3, 0.82], "volume_per_cation_site_A3": 25.18, "by_element": {"Al": {"coordination": 3.9, "bond_A": 1.917, "bader_charge_e": 2.48}, "Gd": {"coordination": 4.0, "bond_A": 2.251, "bader_charge_e": 1.85}, "N": {"coordination": 3.3, "bond_A": 1.958, "bader_charge_e": -2.27}}, "mean_stress_in_the_plane_GPa": -2.6}, "r²SCAN": {"a_A": 3.322, "c_A": 5.299}, "PBEsol": {"a_A": 3.321, "c_A": 5.276}, "LDA": {"a_A": 3.294, "c_A": 5.232}, "gap_eV": {"r²SCAN+rVV10": 3.01, "r²SCAN": 3.04, "PBEsol": 2.52, "LDA": 2.6, "HSE06": 3.72}}, "layered hexagonal (held flat)": {"r²SCAN+rVV10": {"a_A": 3.316, "c_A": 5.237, "c_over_a": 1.579, "mean_u": 0.5, "least_and_most_buckling_of_a_column_A": [0.0, 0.0], "volume_per_cation_site_A3": 24.94, "by_element": {"Al": {"coordination": 3.4, "bond_A": 1.841, "bader_charge_e": 2.48}, "Gd": {"coordination": 4.0, "bond_A": 2.221, "bader_charge_e": 1.86}, "N": {"coordination": 2.7, "bond_A": 1.869, "bader_charge_e": -2.27}}, "mean_stress_in_the_plane_GPa": -18.2}, "r²SCAN": {"a_A": 3.322, "c_A": 5.295}, "PBEsol": {"a_A": 3.321, "c_A": 5.153}, "LDA": {"a_A": 3.294, "c_A": 5.086}, "gap_eV": {"r²SCAN+rVV10": 2.13, "r²SCAN": 2.18, "PBEsol": 1.66, "LDA": 1.59, "HSE06": 2.89}, "last_filled_and_first_empty_levels'_shifts_from_the_wurtzite_phase_eV": {"HSE06": [0.41, -0.42]}}}, "r²SCAN+rVV10_structure_of_the_wurtzite_phase": {"cell_A": [[9.949, 0.0, 0.0], [0.0, 11.488, 0.0], [0.0, 0.0, 10.577]], "fractional_positions": {"Al": "0.9991 0.0175 0.9942; 0.1673 0.2412 0.9989; 0.9965 0.1557 0.2438; 0.9926 0.0144 0.5028; 0.1442 0.2578 0.5017; 0.9912 0.1715 0.7482; 0.1581 0.4118 0.7504; 0.9900 0.6768 0.2695; 0.1552 0.9321 0.2645; 0.9853 0.4964 0.5177; 0.9878 0.6697 0.7436; 0.1542 0.9211 0.7520; 0.3313 0.1697 0.2652; 0.5104 0.4049 0.2599; 0.5183 0.2497 0.4852; 0.3355 0.4924 0.0107; 0.5014 0.7430 0.9931; 0.5202 0.9232 0.2628; 0.5225 0.7508 0.5070; 0.5135 0.9066 0.7384; 0.8294 0.2439 0.9850; 0.6769 0.1566 0.2650; 0.6836 0.9954 0.5002; 0.8336 0.2483 0.5078; 0.6764 0.1592 0.7339; 0.8290 0.4115 0.7418; 0.6514 0.4969 0.9919; 0.8444 0.9229 0.2637; 0.6827 0.5023 0.5100; 0.8297 0.7513 0.5110; 0.6746 0.6682 0.7417; 0.8428 0.9242 0.7394", "Gd": "0.1534 0.4064 0.2410; 0.9872 0.4895 0.9774; 0.1382 0.7595 0.0130; 0.1562 0.7606 0.4944; 0.3390 0.9887 0.0118; 0.5108 0.2559 0.0177; 0.3478 0.0059 0.4843; 0.3260 0.1614 0.7371; 0.5113 0.4105 0.7425; 0.3442 0.6760 0.2356; 0.3348 0.4894 0.4882; 0.3364 0.6752 0.7598; 0.6713 0.9992 0.9974; 0.8277 0.4074 0.2560; 0.8150 0.7587 0.9900; 0.6714 0.6693 0.2529", "N": "0.9992 0.0008 0.1844; 0.1648 0.2172 0.1807; 0.9894 0.1718 0.4326; 0.1291 0.4138 0.4502; 0.0007 0.0121 0.6846; 0.1349 0.2597 0.6821; 0.9995 0.1775 0.9338; 0.1872 0.4006 0.9448; 0.9877 0.5327 0.1861; 0.1469 0.7684 0.2373; 0.9708 0.6523 0.4499; 0.1433 0.9469 0.4369; 0.9950 0.4992 0.7068; 0.1398 0.7616 0.7115; 0.9822 0.6662 0.9162; 0.1470 0.9384 0.9301; 0.3423 0.0017 0.2391; 0.5081 0.2380 0.2333; 0.3250 0.2061 0.4454; 0.5401 0.4104 0.4397; 0.3335 0.9664 0.6997; 0.5224 0.2284 0.6634; 0.3272 0.1698 0.9476; 0.4897 0.4317 0.9472; 0.3527 0.4770 0.2000; 0.5161 0.7875 0.1642; 0.3610 0.6821 0.4527; 0.5402 0.9025 0.4380; 0.3111 0.4898 0.6964; 0.5290 0.7534 0.6809; 0.3342 0.6583 0.9862; 0.5077 0.8871 0.9127; 0.6796 0.0013 0.2168; 0.8323 0.2240 0.1718; 0.6805 0.1600 0.4446; 0.8328 0.4106 0.4708; 0.6753 0.9967 0.6848; 0.8329 0.2475 0.6878; 0.6789 0.1714 0.9116; 0.7941 0.4000 0.9258; 0.6467 0.4858 0.1717; 0.8533 0.7701 0.2037; 0.6763 0.6631 0.4624; 0.8448 0.9164 0.4494; 0.6921 0.5131 0.6852; 0.8331 0.7580 0.6945; 0.6403 0.6495 0.9241; 0.8583 0.9367 0.9171"}}, "run_times": ["one phase's search with PET-MAD, and its r²SCAN+rVV10 relaxations in our DFT code (96 atoms): 196 s on 4 vCPUs (AMD EPYC).", "one phase's search with PET-MAD, and its r²SCAN+rVV10 relaxations in our DFT code (96 atoms): 197 s on 8 vCPUs (AMD EPYC).", "one phase's r²SCAN+rVV10 relaxations in our DFT code as a clamped film, with starts and steps from PET-MAD (96 atoms): 140 s on 8 vCPUs (AMD EPYC).", "one route's r²SCAN+rVV10 relaxations and elastic bands in our DFT code, with starts and steps from PET-MAD (96 atoms): 2,223 s on 8 vCPUs (Intel Xeon).", "r²SCAN+rVV10 single points in our DFT code, with a search for lower electronic states and Bader charges (96 atoms): 752 s on 8 vCPUs (Intel Xeon).", "the phases, bands and saddle relaxed again in r²SCAN, in our DFT code, with steps from PET-MAD (96 atoms): 1,699 s on 8 vCPUs (Intel Xeon).", "r²SCAN single points in our DFT code, with a search for lower electronic states (96 atoms): 397 s on 8 vCPUs (Intel Xeon).", "the phases, bands and saddle relaxed again in PBEsol, in our DFT code, with steps from PET-MAD (96 atoms): 527 s on 8 vCPUs (AMD EPYC).", "PBEsol single points in our DFT code, with a search for lower electronic states (96 atoms): 248 s on 8 vCPUs (Intel Xeon).", "the phases, bands and saddle relaxed again in LDA, in our DFT code, with steps from PET-MAD (96 atoms): 1,059 s on 8 vCPUs (Intel Xeon).", "LDA single points in our DFT code, with a search for lower electronic states (96 atoms): 261 s on 8 vCPUs (Intel Xeon).", "HSE06 single points in our DFT code, with a search for lower electronic states (96 atoms): 486 s on 16 vCPUs (AMD EPYC)."]}